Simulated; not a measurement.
{"formula": "Ca3HfZr2N6", "space_group": "C2/m", "property": "point defect", "of": {"defect": "interstitial H"}, "method": {"name": "HSE06 supercell at one k-point, with the atoms held where r²SCAN left them after a search in PBEsol, and corrected for its size", "program": "VASP 6.6.1, with our DFT code for the band gap and the permittivities, and pydefect 0.10.1 for the correction", "known_error": "Hydrogen's levels were 0.09 eV from measured ones on average in eight semiconductors."}, "notes": ["Charges from +1 to −1 were calculated, in a supercell of 72 atoms whose images lie 9.9 Å apart. There, at one mean-value k-point, away from Γ, VASP relaxed eleven defect structures with PBEsol, and then, with r²SCAN, the best at each charge that the defect held. A relaxation stops, often at its first step in the second functional, once it is predicted to gain under 4 meV more in the first or 8 meV in the second, and that gain is counted. One that runs out of steps may have up to 50 meV left. The size correction (after Kumagai and Oba) uses a static permittivity of 29 to 93 by axis.", "Only its likeliest places were calculated, so a lower one may have been missed. Only the nearest neighbours are listed, so longer bonds may be left out.", "A shallow level's depth isn't the hybrid's own, since the model takes its mass and permittivity from the study in r²SCAN."], "caution": "Some of these results are doubtful; see the notes after them.", "structure": {"cell": {"a": 14.691, "b": 3.3, "c": 6.767, "beta": 105.31}, "sites": [["Ca", "2a", 0, 0, 0], ["Ca", "4i", 0.3335, 0, 0.6664], ["Hf", "2c", 0, 0, 0.5], ["Zr", "4i", 0.3337, 0, 0.1672], ["N", "4i", 0.1578, 0, 0.6016], ["N", "4i", 0.1744, 0, 0.0638], ["N", "4i", 0.4927, 0, 0.2718]], "relaxed_in": "r²SCAN", "starting_structure": "a calculated one from the Alexandria database"}, "values": {"host_band_gap_eV": 1.41, "stable_charges": [1, 0], "transition_levels": [{"charges": "+1/0", "above_valence_band_eV": 1.41, "below_conduction_band_eV": 0.0, "kind": "shallow donor"}]}, "ground_state": {"method": "r²SCAN", "program": "our DFT code", "energy_above_hull_meV_per_atom": 1, "magnetic_order": "none"}, "notes_on_the_results": {"notes": ["VASP then ran HSE06 on three of the defect's structures and on the perfect cell, with the atoms held. Those are the states that were stable in r²SCAN or might become so, and the hybrid hasn't tested any other charge. The valence-band top is the perfect cell's highest level, moved by r²SCAN's step from its k-point to the true top, and the gap of 1.4 eV is HSE06's by our DFT code. These values leave out spin–orbit coupling, which narrows the ground state's gap by 0.02 eV.", "As the Fermi level rises through the gap, the defect's charge goes from +1 to 0. (+1/0) is shallow: no deeper state of its electron was found, and a hydrogen-like model with a calculated band mass of 0.31 free-electron masses binds it by under 0.01 eV. No negative state was found to be stable in the gap (though the crossing (+1/−1) lies only 0.35 eV inside the conduction band).", "Counting from the valence-band top, the study from r²SCAN's energies, in the same gap, has (+1/0) shallow, under 0.01 eV from the conduction-band bottom by a hydrogen-like model.", "At a charge of +1, it has 1 N at 1.01 Å.", "In HSE06 some of the charge is in a band at a charge of 0, so that state is left out.", "These further numbers aren't settled. A state at a charge of 0 isn't counted, since some of the charge is in a band. If it is counted, then by HSE06's own states, at +1, 0 and −1, (+1/0) lies 0.19 eV inside the conduction band. The energy of so spread an electron depends on the cell. At its one k-point, the perfect crystal's lowest empty level lies 0.38 eV above the conduction-band bottom, and the electron gains up to 0.14 eV by exchange with itself.", "The remaining notes are on the crystal's structure and ground state.", "At its size, the gap in r²SCAN is typically 20 to 40% too narrow, by our tests, and can be under half the real one."]}, "run_times": {"this_property": ["Our DFT code, r²SCAN single point (12 atoms, 64 k-points): 11 s on 4 vCPUs (AMD EPYC).", "Our DFT code, HSE06 single point with band energies (12 atoms, 96 k-points, bands at 2 k-points): 52 min on 16 vCPUs (AMD EPYC).", "Our DFT code, r²SCAN single point with band energies (12 atoms, 135 k-points, bands at 4 k-points): 20 s on 4 vCPUs (Intel Xeon).", "Our DFT code, r²SCAN DFPT Γ-point phonons, permittivity and Born charges with their ground state (12 atoms, 160 k-points, further k-points of its own for the field's response): 89 s on 16 vCPUs (AMD EPYC).", "pydefect, finite-size charge corrections, 13 runs: 2 to 4 s each on 4 vCPUs, summing to 29 s.", "Its runs, timed or not, include those on the perfect crystal, and the semilocal search for the defect's structures."]}}